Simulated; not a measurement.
{"formula": "CaY2S4", "space_group": "Pnma", "property": "Bader charges", "method": {"name": "r²SCAN, with Bader's analysis of the density", "program": "our DFT code", "known_error": "In our tests on over 100 crystals, our DFT code's and VASP's mean charges of an element differed by 0.01 e in the median, and by about 0.3 e at most, in perchlorates, where our DFT code's match a calculation with all the electrons."}, "notes": ["A Bader charge is not an oxidation state: in a salt it's usually smaller, and in an alloy it also counts how the atoms share the space.", "Our own script averages the atoms' charges, and gives any maximum of the density on a bond between two like atoms of a non-metal or metalloid to those atoms.", "The remaining notes are on the crystal's structure and ground state.", "The gap in r²SCAN is typically 20 to 30% too narrow, by our tests."], "caution": "The crystal's structure or ground state is in some doubt; see the notes after the results.", "structure": {"cell": {"a": 12.997, "b": 3.898, "c": 13.133}, "sites": [["Ca", "4c", 0.1298, 0.25, 0.0819], ["Y", "4c", 0.3541, 0.25, 0.2967], ["Y", "4c", 0.3917, 0.25, 0.9168], ["S", "4c", 0.0288, 0.25, 0.8824], ["S", "4c", 0.2442, 0.25, 0.4744], ["S", "4c", 0.2821, 0.25, 0.737], ["S", "4c", 0.4672, 0.25, 0.1173]], "relaxed_in": "r²SCAN", "starting_structure": "a calculated one from the Materials Project"}, "values": {"mean_charges_e": {"Ca": 1.55, "Y": 2.04, "S": -1.41}, "mean_basin_volumes_Å3": {"Ca": 13.8, "Y": 14.4, "S": 30.9}}, "ground_state": {"method": "r²SCAN", "program": "our DFT code", "energy_above_hull_meV_per_atom": 0, "magnetic_order": "none"}, "notes_on_the_results": {"notes": ["The remaining notes are on the crystal's structure and ground state.", "Learned potentials relaxed some other structures of this formula and put them higher, and DFT didn't calculate them, so one may still be lower."]}, "run_times": {"this_property": ["Our DFT code, r²SCAN single point with Bader charges (28 atoms, 56 k-points): 14 s on 16 vCPUs (AMD EPYC)."]}}